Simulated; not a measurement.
{"formula": "LiUIBr4", "space_group": "C2/m", "property": "effective masses", "method": {"name": "r²SCAN+U without spin–orbit coupling or phonons, as the bare bands' conductivity masses, averaged over each edge's carriers at 300 K", "program": "The DFT code and BoltzTraP2 26.3.1"}, "notes": ["A carrier's mass is the harmonic mean over directions.", "The distance to the next band is the least at one k-point, among the states within 0.1 eV of the edge.", "The masses are averaged over magnetic domains.", "The moments are held in their order, which a real crystal may have lost at 300 K. Another order, even of nearly the same energy, can halve or double a heavy mass.", "Values are capped at 50 mₑ. A heavier mass is only rough, and the interpolation's noise can make it far too light.", "These masses can depend strongly on the U, and with the same U two codes differed by a quarter in one of our tests. Real carriers in such a crystal may hop as small polarons, which are left out.", "In reality an actinide's 5f bands are much changed by spin–orbit coupling and by correlation, which are left out, so the figures for any edge that is made of them are only a rough guide.", "The remaining notes are on the crystal's structure and ground state.", "The ground state's moments on uranium are the spins alone, without the orbital moments that spin–orbit coupling brings. The real moments on uranium, and their order, may be quite different, or they may vanish.", "In our tests on UO₂, CeO₂ and CeF₃, the gap in r²SCAN+U was about 1 to 3 eV too narrow (against the measured gaps in Chen and Kaltsoyannis, J. Phys. Chem. C 126, 11426, 2022; Lukens et al., Chemical Science, 2023; and Itoh et al., Journal of Luminescence, 2009).", "With spin–orbit coupling a gap in r²SCAN+U is usually too narrow, so it needn't be nearer the real one than the gap without.", "r²SCAN+U can choose the wrong magnetic order, or give one to a crystal that really has none."], "caution": "Some of these results are doubtful; see the notes after them.", "values": {"electron_mass_mₑ": "over 50", "electron_masses_by_direction_mₑ": {"at 19° from a": "over 50", "along b": "over 50", "at 19° from the normal to the ab plane": "over 50"}, "electron_density_of_states_mass_mₑ": 20, "effective_density_of_conduction_states_at_300_K_per_cm3": 2.3e+21, "distance_to_the_next_conduction_band_of_its_spin_eV": 0.0, "hole_mass_mₑ": 8.3, "hole_masses_by_direction_mₑ": {"along c": 2.9, "normal to the bc plane": "over 50", "along b": "over 50"}, "hole_density_of_states_mass_mₑ": 8.9, "effective_density_of_valence_states_at_300_K_per_cm3": 6.7e+20, "distance_to_the_next_valence_band_of_its_spin_eV": 0.0}, "structure": {"cell": {"a": 12.069, "b": 9.238, "c": 11.928, "beta": 118.43}, "sites": [["Li", "4i", 0.1938, 0, 0.3384], ["U", "4i", 0.4501, 0, 0.7861], ["I", "4i", 0.3094, 0, 0.9498], ["Br", "4i", 0.2226, 0, 0.5649], ["Br", "4i", 0.3941, 0, 0.323], ["Br", "8j", 0.0464, 0.2029, 0.2026]], "relaxed_in": "r²SCAN+U (U = 1 eV on uranium)", "starting_structure": "a calculated one from the Alexandria database"}, "ground_state": {"method": "r²SCAN+U", "program": "dft", "energy_above_hull_meV_per_atom": 45, "magnetic_order": "antiferromagnetic", "kind_of_order_is_decided_in_this_method": false}, "notes_on_the_results": {"notes": ["Electrons: 260 mₑ at 19° from a, 550 along b and 830 at 19° from the normal to the ab plane, with a harmonic mean of 440. Their density-of-states mass, with all bands and valleys, is 20.2 mₑ. At the edge's own wavevector, the next band of its spin lies 0.03 eV higher. Among the states within 0.1 eV of the edge, that vertical distance falls to zero.", "Holes: 2.86 mₑ along c, 130 normal to the bc plane and 170 along b, with a harmonic mean of 8.25. Their density-of-states mass, with all bands and valleys, is 8.89 mₑ. At the edge's own wavevector, the next band of its spin lies 0.04 eV lower. Among the states within 0.1 eV of the edge, that vertical distance falls to zero.", "The gap of these bands, 1.55 eV, is well under HSE06's, 2.76, so their edges may be other states than the real ones, or have other shapes.", "The magnetic cell is twice as large as the crystal's primitive cell. That folds the bands, so the next band can be the same one, brought from another wavevector.", "The interpolation failed our checks on a uniform k-mesh of 60 points, so these masses are from one of 140, with any finer points near the band edges.", "The remaining notes are on the crystal's structure and ground state.", "The magnetic order is undecided, since the lowest states are too close to rank with confidence."], "on_the_method": {"known_error": "We have no test on magnets or on bands as narrow as its electrons' and holes', whose masses depend strongly on the functional and the U, and whose real carriers often hop as small polarons."}}, "run_times": {"this_property": ["r²SCAN+U single point with band energies, 19 runs (28 atoms, 40 k-points, spin-polarised): from 55 s (bands at 7 k-points) to 18 min (bands at 257 k-points) on 16 vCPUs, summing to 3.2 h.", "BoltzTraP2, band interpolation and Boltzmann transport, 2 runs (28 atoms, 24 bands): 7 s (250 irreducible k-points) and 13 s (1,334 irreducible k-points) on 4 vCPUs.", "Together these used 52 vCPU-hours."]}}